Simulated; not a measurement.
{"formula": "NbIrSn", "space_group": "F-43m", "property": "large polarons", "method": {"name": "r²SCAN, by Fröhlich's model and Feynman's solution of it, from the band masses, the Born charges and the vibrations at Γ", "program": "dft", "known_error": "In our tests on six simple semiconductors and halides, the electrons' coupling lay within 20% of the value that follows from measurements in five (listed by Devreese, arXiv:cond-mat/0004497) and was half of it in CuCl (whose measured phonon we took from memory), and holes, edges of d or f bands and compounds of Pb, Bi or Po weren't tested."}, "notes": ["Spin–orbit coupling is left out. Where an edge is made of the levels of Ir or Sn, other than s levels, it can change that carrier's mass severalfold, and the other values change with the mass.", "Masses are in electron masses, at the polar phonons' energy from each band edge, and α is the Fröhlich coupling. The model leaves out short-range forces, which can trap a carrier whatever its α.", "The remaining notes are on the crystal's structure and ground state.", "In an intermetallic compound, boride, carbide or silicide of a transition metal, the gap in r²SCAN can be too wide as well as too narrow."], "caution": "Some of these results are doubtful; see the notes after them.", "values": {"electron_frohlich_coupling": 0.196, "electron_polaron_binding_meV": 5.8, "electron_polaron_mass_m_e": 0.26, "hole_frohlich_coupling": null, "hole_polaron_binding_meV": null, "hole_polaron_mass_m_e": null, "mean_longitudinal_polar_phonon_meV": 30}, "structure": {"cell": {"a": 6.202}, "sites": [["Nb", "4a", 0, 0, 0], ["Ir", "4c", 0.25, 0.25, 0.25], ["Sn", "4b", 0.5, 0.5, 0.5]], "relaxed_in": "r²SCAN", "starting_structure": "a calculated one from the Alexandria database"}, "ground_state": {"method": "r²SCAN", "program": "dft", "energy_above_hull_meV_per_atom": 0, "magnetic_order": "none"}, "notes_on_the_results": {"notes": ["ε∞ is 19.63 and ε₀ is 29.8, and 1/ε∞ − 1/ε₀, as a mean over directions, is 0.0174. The longitudinal polar modes that screen most lie at about 30 meV.", "Electrons, at X: the conductivity mass is 0.25, and α uses ⟨√m⟩² = 0.28. Summed over the polar modes, α is 0.20, and with a mean phonon of 30 meV the length √(ħ/2mω) is 21.6 Å. The polaron is bound by 5.8 meV, and its mass is 0.26. With the band's anisotropy, the coupling is taken to add to the polaron's mass as α = 0.22 would in a round band. By direction and band, the masses run from about 0.19 to 0.68 or more, so one mass stands for them only roughly.", "Holes, at L: the conductivity mass is 0.79, and α uses ⟨√m⟩² = 0.77, over 2 bands. Summed over the polar modes, α is 0.33, and with a mean phonon of 30 meV the length √(ħ/2mω) is 13.0 Å. The polaron is bound by 9.7 meV, and its mass is 0.83. None of these numbers for the holes counts as a value, since in r²SCAN another valley at W, or a flat stretch of the band, lies within 0.05 eV of their edge, and the model leaves that out.", "With so narrow a calculated gap, ε∞ and a light band's mass can be far off, and the polarons' values with them."]}, "run_times": {"this_property": ["r²SCAN DFPT Γ-point phonons, permittivity and Born charges with their ground state (3 atoms, 7×7×7 k-mesh, further k-points of its own for the field's response): 31 s on 4 vCPUs (AMD EPYC).", "r²SCAN single point with band energies, 4 runs (3 atoms, 7×7×7 k-mesh): from 5 s (bands at 56 k-points) to 6 s (bands at 3 k-points) on 4 vCPUs (AMD EPYC), summing to 22 s.", "Together these used 3.5 vCPU-minutes."]}}